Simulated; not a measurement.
{"subject": "Segregation of P in place of Ni to the coincidence interface of Si-terminated NiSi2(111) with Si-terminated 3C-SiC(111)", "series": ["Guests in place of Ni at the coincidence interface of Si-terminated NiSi2(111) with Si-terminated 3C-SiC(111), in which the guest changes", "P in place of Ni at the interfaces of NiSi2 (fluorite), in which the other material or the faces that meet changes"], "method": "Plane-wave PAW r²SCAN, at a cutoff of 480 eV, with no spin–orbit coupling, zero-point energy or entropy. The periodic cell has 212 sites and one guest for every 1.13 nm² of the interface, 11.4 Å from its images. Its size is fixed, and its second interface, whose atoms are held, is 12.8 Å away across the NiSi2. The learned potential PET-MAD proposed forms at the interface from 30 starts. r²SCAN relaxed 3 of those forms, mostly the likeliest to be lowest. The perfect crystal, in a cell of 96 sites, was searched likewise. Throughout, the perfect crystal included, the guest replaces one Ni atom. It may prefer another sort of site, which isn't compared here. A guest beside a vacancy wasn't tried, and a large one may lie lower there. Nor was it tried on the sites of the SiC or inside that, where it may lie lower. Relaxations ran to 0.015 eV/Å, looser than the program's default, on 4 k-points with a Gaussian smearing of 0.25 eV. Each energy is a single point on 24 k-points, at a smearing of 0.15 eV, with a search for lower electronic states, extrapolated to no smearing. In those the program solves a few k-points and interpolates to the rest, which isn't its default, and the search's trials take a coarser mesh. The other cells' meshes are about as dense. The other methods are such single points on r²SCAN's lowest structures, scaled to their own volume of NiSi2: PBEsol (390 eV, lengths × 1.0007) and RPBE (390 eV, lengths × 1.0174). Neighbours are an element's atoms up to 1.25 times as far as its nearest. A segregation energy is a form's energy less that of the guest's lowest form in the perfect crystal, so a negative one means that the interface binds it. Whether the guest would dissolve or precipitate isn't tested.", "known_errors": "In our tests on 6 cases at interfaces, twice the area moved the lowest segregation energy by 0.04 eV on average (8% of the mean size, and at most 0.11 eV), and the change in the work of separation by 0.07 eV on average (8% of the mean size, and at most 0.18 eV). Harder searches on other potentials found a form over 0.05 eV lower, in the bulk or at the interface, in none of 20 random cases, and on the faces in 4 of 20. None of those tests had a compound wire or SiO2. ", "lab_check": "Too few measurements could be compared to pass or fail our segregation energies at interfaces. Against the only one, a loosely measured enthalpy at Al's interface with Al₂O₃, r²SCAN bound the guest too weakly, by 57% of the measured size.", "clean_interface": {"method": "r²SCAN", "surface_cells_of_wire_and_partner": [9, 13], "angle_between_their_shortest_lattice_vectors_deg": 13.9, "wire_strain_percent": 0, "partner_principal_strains_percent": [2.9, 2.9], "wire_thickness_A": 12.8, "partner_thickness_A": 10.1, "wire_atoms_in_a_full_layer": 27, "wire_atoms_added_at_the_interface": 0, "wires_outer_layers": [{"atoms": 27, "spacing_from_the_partners_first_layer_A": 2.88}], "pairs_across_the_interface": {"Ni-C": {"shortest_A": 3.58}, "Ni-Si": {"shortest_A": 2.62, "within_2.82_A": {"pairs_per_nm2": 2.7, "mean_A": 2.62}}, "Si-C": {"shortest_A": 3.05}, "Si-Si": {"shortest_A": 2.33, "within_2.66_A": {"pairs_per_nm2": 8.8, "mean_A": 2.41}}}, "a_layer_of_the_wire": "It has 3 planes, over which its values are means. The outermost plane is 2.20 Å from the partner's first layer.", "work_of_separation_J_m2": 2.63, "work_of_adhesion_against_a_perfect_face_J_m2": 2.63, "work_of_parting_one_layer_within_the_wire_J_m2": 2.3, "found_by": "learned potentials' searches over translations and the number of the wire's formula units, with the lowest forms relaxed in r²SCAN. The orientation and termination were chosen, and the interface was kept sharp."}, "in_the_perfect_crystal": [{"form": "in place of Ni", "r²SCAN": {"site_without_the_guest": {"neighbours": "8 Si at a mean 2.33 Å", "Voronoi_volume_A3": 11.0}, "guest_to_neighbours_A": {"Si": [2.44, 2.44, 2.44, 2.44, 2.44, 2.44, 2.44, 2.44]}, "guest_Voronoi_volume_A3": 12.5, "largest_move_of_the_host_A": 0.11, "guest_Bader_charge_e": -1.25}}], "at_the_interface": [{"form": "in place of Ni, 0.8 Å from the plane", "such_places_per_nm2": 2.65, "r²SCAN": {"site_without_the_guest": {"neighbours": "8 Si at a mean 2.39 Å", "Voronoi_volume_A3": 12.0}, "guest_off_that_site_A": 0.8, "guest_to_neighbours_A": {"Si": [2.19, 2.33, 2.33, 2.39, 2.72]}, "guest_Voronoi_volume_A3": 14.7, "largest_move_of_the_host_A": 0.47, "guest_Bader_charge_e": -1.66, "segregation_energy_eV": -1.15}}, {"form": "in place of Ni, 1.8 Å from the plane (the roomiest site)", "such_places_per_nm2": 2.65, "r²SCAN": {"site_without_the_guest": {"neighbours": "7 Si at a mean 2.34 Å", "Voronoi_volume_A3": 12.6}, "guest_off_that_site_A": 0.48, "guest_to_neighbours_A": {"Si": [2.26, 2.27, 2.31, 2.37, 2.5, 2.62]}, "guest_Voronoi_volume_A3": 14.8, "largest_move_of_the_host_A": 0.39, "guest_Bader_charge_e": -1.7}}, {"form": "in place of Ni, 2.1 Å from the plane (the tightest site)", "such_places_per_nm2": 2.65, "r²SCAN": {"site_without_the_guest": {"neighbours": "7 Si at a mean 2.27 Å", "Voronoi_volume_A3": 11.7}, "guest_to_neighbours_A": {"Si": [2.27, 2.3, 2.34, 2.36, 2.37, 2.61, 2.7]}, "guest_Voronoi_volume_A3": 13.6, "largest_move_of_the_host_A": 0.3, "guest_Bader_charge_e": -1.69}}], "lowest_form": {"segregation_energy_eV": {"r²SCAN": -1.15, "PBEsol": -0.83, "RPBE": -1.0}, "agreement": "The methods agree on the sign. In r²SCAN, PBEsol and RPBE the interface binds the guest. They span 0.32 eV, or 28% of the largest."}, "structure": {"about": "The lowest form at the interface, relaxed in r²SCAN, in Å, from the guest outwards. The interface is normal to z.", "cell": [[11.424, 0.0, 0.0], [-5.712, 9.894, 0.0], [0.0, 0.0, 22.908]], "atoms": "P 0.00 0.00 0.00; Si 0.32 0.17 2.16; Si 2.01 -1.16 -0.15; Si -0.46 2.27 -0.23; Si -2.23 -0.79 -0.31; Si 1.65 1.31 -1.73; Si -0.14 -2.01 -1.94; C -1.42 0.71 2.67; Si -2.18 1.28 -1.85; C 0.74 -1.61 2.66; Si -0.25 0.20 -3.19; C 1.66 1.47 2.57; Si -2.68 -0.60 2.01; Si -0.51 -2.95 2.02; Si -1.74 2.49 1.99; Ni 3.56 0.16 -1.11; Ni 1.75 -3.14 -1.15; Ni -2.13 -2.87 -1.23; Si 2.50 -2.00 2.03; Ni 1.46 3.43 -0.72; Si -0.36 -3.82 -0.25; Si 1.25 3.24 1.81; Si 3.45 1.04 1.96; Si 3.41 2.29 -0.14; C -2.28 -2.41 2.57; Ni -2.30 3.40 -0.98; Ni -4.12 0.25 -1.25; Si 3.64 -2.03 -1.86; Ni 1.65 1.34 -4.04; C -0.49 3.80 2.54; Ni -0.25 -1.96 -4.23; C 3.87 -0.76 2.58; Si -1.41 0.70 4.54; Ni -2.14 1.30 -4.17; Si 0.77 -1.61 4.52; Si -0.32 4.54 -1.75; Si -4.32 2.26 -0.26; Si -4.08 -1.93 -1.88; Si 3.56 0.19 -3.37; Si 1.67 -3.15 -3.42; Si 1.68 1.46 4.47; Si 1.62 3.51 -3.18; Si -2.16 -3.01 -3.45; C -4.43 -0.06 2.57; Si 1.67 -0.87 -4.82; C -3.50 2.99 2.63; C -0.98 -1.09 5.11; Si -2.26 3.52 -3.30; Si -4.07 0.24 -3.46; Si -0.27 2.43 -4.79; C -0.07 -4.70 2.65; C -0.07 1.98 5.09; C 2.95 -3.79 2.62; Si -2.17 -0.87 -4.97; Si -4.81 1.74 2.01; C 2.10 -0.32 5.09; Si -2.28 -2.39 4.48; Si 5.50 -0.97 -0.39; Si 3.81 -4.21 -0.32; C 2.60 4.45 2.52; Si -0.49 3.76 4.44; Ni 3.59 -1.98 -4.19; Si 3.87 -0.80 4.48; Si 5.62 -1.28 1.96; C -3.15 1.20 5.12; Ni -0.25 4.60 -4.08; Ni -4.07 -1.95 -4.22; Si -4.12 4.65 -0.26; C 1.21 -3.37 5.08; Si -4.46 -0.07 4.49; Si 3.56 2.49 -4.75; Si -0.30 -4.18 -4.90; Si -3.55 2.98 4.50; Si -6.07 1.44 -1.71; Ni 5.54 -3.12 -1.28; C 3.02 2.70 5.08; Si -0.08 -4.67 4.51; Si -4.02 4.76 2.06; Si 2.98 -3.84 4.49; Si 4.67 -4.32 1.96; Si 1.65 1.38 -6.34; C -4.03 -1.85 5.08; Si -0.26 -1.91 -6.49; Si 2.58 4.47 4.44; Si -4.08 2.41 -4.91; C -1.84 -4.16 5.09; Si -2.20 1.35 -6.46; C -2.24 4.27 5.05; C 4.31 -2.58 5.08; Si -0.97 -1.10 7.00; Si 5.48 -3.08 -3.48; C 6.04 -3.08 2.54; Si -0.07 1.98 6.99; Ni -6.25 3.68 -0.68; C 5.21 0.43 5.10; Si 2.09 -0.33 6.99; Ni 1.70 -0.83 -7.09; Ni -5.99 1.37 -4.06; Si 3.56 -4.20 -4.90; Si 5.46 -0.84 -4.93; C -6.59 2.19 2.61; Ni -4.10 4.59 -4.27; Ni -0.28 2.46 -7.08; C 0.33 0.19 7.61; Si -5.97 3.62 -3.15; Si 3.60 -1.96 -6.48; Ni -2.21 -0.82 -7.30; Si -3.14 1.20 7.00; Si -0.21 0.27 -7.80; Si 1.21 -3.38 6.94; Si -4.05 -1.92 -6.51; Si -0.23 4.66 -6.41; Si 3.01 2.69 6.98; C -2.72 -0.59 7.60; C -5.33 3.45 5.07; C -0.55 -2.89 7.59; Si 6.06 -3.11 4.46; C -1.82 2.51 7.57; C 2.51 -2.12 7.57; Si -7.03 3.92 1.90; Si -4.04 -1.86 6.98; Ni 3.56 2.52 -7.04; Si -6.64 2.19 4.48; Ni -0.30 -4.06 -7.27; Si -1.84 -4.17 6.98; C 1.27 3.23 7.60; C 3.43 0.90 7.61; Si -2.25 4.26 6.93; Si 7.40 -4.05 -0.35; Si 3.57 0.33 -7.80; Si 4.30 -2.60 6.98; Si 1.69 -3.02 -7.93; Ni -4.11 2.40 -7.28; Si 1.63 3.56 -7.79; Si 5.20 0.42 6.99; Si 7.80 -3.67 1.96; Si -5.97 1.37 -6.40; Si -2.18 3.53 -7.93; Si -2.14 -2.98 -8.19; Si -4.08 4.65 -6.55; Ni 3.63 -4.15 -7.25; Ni 5.50 -0.85 -7.27; C -3.60 -3.64 7.59; Si -4.08 0.29 -8.20; C -4.88 1.67 7.59; Si -5.33 3.44 6.94; Si -8.00 4.72 -1.67; Si 0.29 0.20 9.52; C 5.63 -1.35 7.60; C 6.53 -4.88 5.06; Si 1.80 -0.75 -9.42; C -4.03 4.73 7.41; Si -0.27 2.41 -9.42; Si 7.34 -4.14 -4.92; Si -2.71 -0.57 9.49; Si -2.16 -0.75 -9.62; Si -0.56 -2.95 9.49; C 4.77 -4.36 7.57; Si -1.86 2.58 9.46; Ni -0.13 0.24 -9.98; Si 2.45 -2.21 9.46; Ni -7.95 4.66 -4.03; Si 1.30 3.24 9.52; Si 3.43 0.85 9.52; C -1.48 0.79 10.07; C 0.67 -1.62 10.06; Si 5.48 -3.03 -8.17; C 1.68 1.43 10.10; Si 3.50 2.63 -9.42; Si -0.13 -3.90 -9.69; Si -5.99 3.60 -7.93; Ni 3.61 0.46 -9.98; C -2.34 -2.37 10.14; Ni 1.55 3.59 -9.98; Si 6.52 -4.89 6.97; Ni 1.92 -2.93 -10.14; C -0.46 3.82 10.06; Si -3.57 -3.66 9.49; Si -4.84 1.68 9.49; C 3.81 -0.99 10.07; Si -4.23 2.53 -9.69; Ni -2.22 3.40 -10.14; C 0.03 -4.70 9.96; C -3.62 3.07 9.96; C -4.45 -0.15 10.14; C -7.07 3.93 7.57; Si 5.48 -0.80 -9.62; Si 5.60 -1.37 9.49; C 2.90 -3.98 9.96; Si -4.04 4.73 9.22; Si 1.68 1.43 -10.90; Ni 7.39 -4.07 -7.27; Si 0.16 -1.76 -11.01; Ni -2.08 -2.84 -10.60; Si -7.87 4.71 -6.39; Si 3.68 -4.23 -9.69; Si -1.93 1.22 -11.02; C 2.71 4.48 10.07; Ni -4.17 0.31 -10.60; Si 4.71 -4.34 9.49; Si 3.66 -1.59 -11.02; Si -0.33 4.34 -11.01; Si -4.04 -1.87 -11.23; C -6.61 2.08 10.06; C 6.10 -3.09 10.14; Ni 5.57 -3.08 -10.60; Si -6.99 3.92 9.46; Ni -6.10 3.82 -10.14; Si -6.23 1.71 -11.01; Si 7.42 -4.05 -9.62; Si -4.04 4.73 -11.28; Si -8.13 4.66 -11.02"}, "run_times": ["relaxations with the learned potential PET-MAD, which propose the guest's sites, 2 runs (96 to 212 atoms): 67 to 321 s each on 16 vCPUs (Intel Xeon).", "r²SCAN relaxation, 7 runs (96 to 212 atoms): 52 to 1,084 s each on 8 vCPUs (AMD EPYC, Intel Xeon).", "r²SCAN single point, with a search for lower electronic states, in the DFT code, 2 runs (96 atoms): 416 to 523 s each on 8 vCPUs (AMD EPYC).", "PBEsol stresses of the perfect crystal, for its lattice, in the DFT code (3 atoms): 6 s on 16 vCPUs (AMD EPYC).", "PBEsol single point, with a search for lower electronic states, in the DFT code, 2 runs (96 atoms): 211 to 225 s each on 8 vCPUs (Intel Xeon).", "RPBE stresses of the perfect crystal, for its lattice, in the DFT code (3 atoms): 6 s on 16 vCPUs (AMD EPYC).", "RPBE single point, with a search for lower electronic states, in the DFT code, 2 runs (96 atoms): 258 to 260 s each on 8 vCPUs (AMD EPYC, Intel Xeon).", "r²SCAN single point, with a search for lower electronic states, in the DFT code, 4 runs (212 atoms): 605 to 1,517 s each on 16 vCPUs (AMD EPYC, AMD EPYC 9755, Intel Xeon Platinum 8375C).", "PBEsol single point, with a search for lower electronic states, in the DFT code, 2 runs (212 atoms): 370 to 421 s each on 16 vCPUs (AMD EPYC).", "RPBE single point, with a search for lower electronic states, in the DFT code, 2 runs (212 atoms): 365 to 399 s each on 16 vCPUs (AMD EPYC, Intel Xeon)."]}